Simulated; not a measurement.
{"title": "The binding of Ru–Cl pairs in Mo", "host": {"structure": "body-centred cubic", "space_group": "Im-3m (229)", "sites_in_the_supercell": 108, "its_shortest_side_Å": 13.4}, "method": "Plane-wave PAW DFT in VASP 6.6.1, at 0 K and with no zero-point energy, in one periodic supercell of the ideal crystal. The learned potential PET-MAD proposed starts, and r²SCAN relaxed them. PBEsol and RPBE are single points on those structures, scaled to each one's own volume, and might themselves prefer others. All three share r²SCAN's corrections for a denser k-mesh and for elastic images. Relaxations were at a fixed lattice, at 420 eV on a 2×2×2 Γ-centred mesh. The pairs' began shaken, and any symmetry that they nearly ended with was then made exact. The guests' values are from final single points at 500 eV, on a 3×3×3 Γ-centred mesh, with Gaussian smearing of 0.2 eV extrapolated to none. The denser mesh is 5×5×5 Γ-centred, with r²SCAN's density held, so VASP warns of its stress and forces, which aren't used. The potential relaxed 24 placings of the pair, and r²SCAN 6 of those: the nearest few, and the potential's lowest. So a lower form, or a bound one further apart, can have been missed. Of the forms that the potential's lowest led to, 2 lay over 0.12 eV above r²SCAN's lowest at the relaxations' settings, and went no further. Sites are compared without the correction for images, with a replaced atom going to the bulk. Alone, Ru was first relaxed without spin, and then given a starting moment in the final point. No lone moment over 0.15 μB lasted, and the pairs ran without spin. A run with spin began with a few cycles of PBEsol+U, which aren't meant to converge, so that its moments started full. No value has a U.", "definitions": "A binding energy is the total energy of the two lone guests' cells, less that of the pair's cell and the perfect one, so it's positive where they attract. It's corrected for each cell's elastic energy with its periodic images, by point dipoles in an anisotropic continuum, from r²SCAN's stresses and stiffness in all three methods. Each guest is on the site that r²SCAN found lowest for it alone, of those listed as tried, and may shift in a pair. Only the lowest place of each sort is given, and another, such as a second kind of void, can lie within 0.03 eV. The host lacks only the atoms that the guests replace. No further vacancy, antisite or third guest takes part, and nothing precipitates, though any of those may lie far lower. Spins are collinear, with no spin–orbit coupling. A relaxation volume is that by which the free crystal would swell, and a moment is that in the atom's own sphere. A guest's neighbours are the host's atoms up to 0.35 Å beyond its nearest. A lone guest's offset of under 0.1 Å from its site may only be left from a shaken start.", "lab_check": "Pairs of two substitutional guests narrowly missed one of our marks against measurements. For five first-neighbour pairs of In in Cu and Ag, measured by perturbed angular correlation (tabulated by Baumvol et al., Phys. Rev. B 22, 5115), r²SCAN's mean error is 0.032 eV, or 29% of their mean binding, where the mark was 30%. But its mean error in their differences is 78% of the mean difference, where the mark was 70%. The sign is right in those five, and in five of six others of In in Ag (measured by Sternik and Królas). The sixth, In–Mn, attracts in the lab, while r²SCAN finds next to no binding. No other host, and no non-metal guest, was checked.", "known_errors": "The cell's size is probably the largest error. Going from 108 to 256 atoms moved r²SCAN's binding energy of the closest pair by 0.004 eV (2%) for Al–Al in Cu and 0.005 (10%) for Cu–Cu in Al, but by 0.08 (48%) for Ti–O in Al, whose greatest fell by 0.06 (60%). So one of under about 0.1 eV may be the cell's, even where the methods agree. Relaxing at the coarser settings can leave 0.02 eV, which is 20% of a weak binding of 0.1 eV. In five cases, denser meshes moved r²SCAN's by up to 0.024 eV (at most 14% of a case's largest), and the other two methods', with the shared correction, by up to 0.04 (at most 42%). In two, a higher cutoff with harder datasets moved them by up to 0.008 eV (5%). Those tests moved a lone guest's relaxation volume by up to 1.3 Å³ (20%). A harder search with the same potential, from another seed, found no lower pair in 6 of 6 cases. All these tests were in Al or Cu, but for one of the self-consistent mesh in Mo. Halving the smearing moves a binding energy by 0.005 eV on average (5% of a weak one), and by up to 0.025. No second code has repeated these values.", "host's_volume_per_atom_Å³": {"r²SCAN": 15.7, "PBEsol": 15.36, "RPBE": 16.04}, "lone_guests_in_r²SCAN": {"Ru": {"site": "in place of Mo", "neighbours_Å": "8 Mo at 2.75", "off_its_site_Å": 0.0, "Bader_charge": -0.84, "moment_μB": 0.0, "relaxation_volume_Å³": -1.8, "principal_elastic_dipoles_eV": [-3.1, -3.1, -3.1]}, "Cl": {"site": "in place of Mo", "other_sites_tried_eV_above_it": {"between the sites": 3.0}, "neighbours_Å": "4 Mo at 2.52, 1 Mo at 2.83", "off_its_site_Å": 0.4, "Bader_charge": -0.79, "relaxation_volume_Å³": 1.0, "principal_elastic_dipoles_eV": [1.4, 1.8, 1.8]}}, "pairs": [{"distance_Å": 3.04, "binding_energy_eV": {"r²SCAN": 0.347, "PBEsol": 0.315, "RPBE": 0.304}, "of_which_the_corrections_eV": {"for_images": -0.001, "to_the_densest_mesh": -0.032}, "r²SCAN": {"their_sites'_distance_Å": 2.73, "shared_neighbours": 0, "change_in_relaxation_volume_Å³": -0.5, "host's_largest_move_Å": 0.07, "Ru": {"neighbours_Å": "1 Mo at 2.66, 2 Mo at 2.72, 1 Mo at 2.73, 3 Mo at 2.77", "off_its_site_Å": 0.06, "Bader_charge": -0.79}, "Cl": {"neighbours_Å": "1 Mo at 2.48, 1 Mo at 2.50, 2 Mo at 2.73, 2 Mo at 2.75", "off_its_site_Å": 0.29, "Bader_charge": -0.78}}}, {"distance_Å": 3.06, "binding_energy_eV": {"r²SCAN": 0.377, "PBEsol": 0.327, "RPBE": 0.32}, "of_which_the_corrections_eV": {"for_images": -0.001, "to_the_densest_mesh": -0.032}, "r²SCAN": {"their_sites'_distance_Å": 2.73, "shared_neighbours": 0, "change_in_relaxation_volume_Å³": -0.2, "host's_largest_move_Å": 0.08, "Ru": {"neighbours_Å": "1 Mo at 2.66, 1 Mo at 2.71, 2 Mo at 2.73, 2 Mo at 2.76, 1 Mo at 2.77", "off_its_site_Å": 0.06, "Bader_charge": -0.78}, "Cl": {"neighbours_Å": "1 Mo at 2.49, 2 Mo at 2.53, 1 Mo at 2.55", "off_its_site_Å": 0.38, "Bader_charge": -0.78}}}, {"distance_Å": 3.25, "binding_energy_eV": {"r²SCAN": 0.301, "PBEsol": 0.298, "RPBE": 0.27}, "of_which_the_corrections_eV": {"for_images": 0.0, "to_the_densest_mesh": -0.023}, "r²SCAN": {"their_sites'_distance_Å": 3.15, "shared_neighbours": 2, "change_in_relaxation_volume_Å³": -0.5, "host's_largest_move_Å": 0.08, "Ru": {"neighbours_Å": "2 Mo at 2.67, 2 Mo at 2.70, 2 Mo at 2.78, 2 Mo at 2.82", "off_its_site_Å": 0.13, "Bader_charge": -0.84}, "Cl": {"neighbours_Å": "2 Mo at 2.50, 2 Mo at 2.58", "off_its_site_Å": 0.34, "Bader_charge": -0.8}}}, {"distance_Å": 4.76, "binding_energy_eV": {"r²SCAN": 0.042, "PBEsol": 0.041, "RPBE": 0.03}, "of_which_the_corrections_eV": {"for_images": -0.001, "to_the_densest_mesh": -0.015}, "r²SCAN": {"their_sites'_distance_Å": 4.46, "shared_neighbours": 0, "change_in_relaxation_volume_Å³": 0.0, "host's_largest_move_Å": 0.08, "Ru": {"neighbours_Å": "4 Mo at 2.74, 4 Mo at 2.75", "off_its_site_Å": 0.0, "Bader_charge": -0.82}, "Cl": {"neighbours_Å": "2 Mo at 2.51, 2 Mo at 2.52, 1 Mo at 2.83", "off_its_site_Å": 0.41, "Bader_charge": -0.79}}}], "greatest_binding_energy_of_these_eV": {"r²SCAN": 0.377, "PBEsol": 0.327, "RPBE": 0.32}, "the_methods'_agreement": {"r²SCAN's_lowest_form_within_0.15_Å_of_the_closest": "attracts in r²SCAN, PBEsol and RPBE", "each_method's_lowest_form": "attracts in r²SCAN, PBEsol and RPBE", "methods_that_prefer_another_form_than_r²SCAN's_by_over_0.02_eV": "none"}, "pairing_constant": {"about": "The number of pairs over the product of the lone guests' numbers, all three counted per host atom, in a dilute solution at equilibrium. It's summed over the listed forms that bind, each by its number of orientations, and has no vibrational or magnetic entropy, so it's good only to an order of magnitude at best. It's less sure where a lone guest rattles on its site, as F does in Cu, whose 24 orientations could as well count as one. The guests may not move fast enough to reach it.", "log10_at_100_°C": {"r²SCAN": 5.9, "PBEsol": 5.3, "RPBE": 5.2}, "log10_at_400_°C": {"r²SCAN": 3.7, "PBEsol": 3.4, "RPBE": 3.3}}, "atoms_near_r²SCAN's_lowest_pair_Å": "Ru 0.00 0.00 0.00; Cl 1.98 -1.65 1.65; Mo 3.17 -3.19 3.19; Mo 3.17 -3.19 0.03; Mo 3.17 -0.03 3.19; Mo 3.13 -0.04 0.04; Mo -1.55 1.53 -1.53; Mo 1.61 1.54 -1.54; Mo -1.56 1.54 1.63; Mo -1.56 -1.63 -1.54; Mo 1.58 1.59 1.62; Mo 1.58 -1.62 -1.59; Mo -1.55 -1.62 1.62; Mo 4.83 -1.61 1.61; Mo 0.01 -3.20 3.20; Mo 0.02 -3.18 0.02; Mo 0.02 -0.02 3.18; Mo 0.02 3.11 0.03; Mo 0.02 -0.03 -3.11; Mo -3.11 -0.04 0.04; Mo 1.57 -4.82 1.61; Mo 1.57 -1.61 4.82", "run_times": ["a reference's energy against its size, by r²SCAN in VASP (1 atoms): 62 s on 32 vCPUs (AMD EPYC).", "a reference's energy against its size, by PBEsol in VASP (1 atoms): 46 s on 32 vCPUs (AMD EPYC).", "a reference's energy against its size, by RPBE in VASP (1 atoms): 48 s on 32 vCPUs (AMD EPYC).", "a relaxation by r²SCAN at the quick settings, in VASP, 13 runs (108 to 109 atoms): 2,053 to 21,409 s each on 32 vCPUs (AMD EPYC, Intel Xeon).", "the strained host, for its stiffness, by r²SCAN in VASP, 6 runs (1 atoms): 311 to 1,766 s each on 32 vCPUs (AMD EPYC).", "tests of the perfect cell for a distortion and a moment, by r²SCAN in VASP (108 atoms): 12,443 s on 32 vCPUs (AMD EPYC).", "a single point by r²SCAN at the final settings, and on a denser mesh with its density held, in VASP, 9 runs (108 to 109 atoms): 3,344 to 21,635 s each on 32 vCPUs (AMD EPYC, Intel Xeon).", "a search with the learned potential PET-MAD, 6 runs: 49 to 140 s each on 8 vCPUs (AMD EPYC).", "a single point by PBEsol at the final settings, in VASP, 7 runs (108 atoms): 833 to 2,933 s each on 32 vCPUs (AMD EPYC, Intel Xeon).", "a single point by RPBE at the final settings, in VASP, 7 runs (108 atoms): 1,012 to 2,926 s each on 32 vCPUs (AMD EPYC, Intel Xeon)."]}